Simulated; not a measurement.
{"formula": "CdO", "space_group": "Fm-3m", "property": "sound speeds, the Debye temperature, and rough estimates of the thermal conductivity", "method": {"name": "Christoffel's equation for sound, starting from the crystal as relaxed in rVV10", "program": "VASP 6.6.1", "run_in": "rVV10", "by_quantity": ["Debye temperature, longitudinal speed of sound, transverse speed of sound: rVV10, from the elastic constants"], "in_general": "The elastic constants, from strained cells in the ground state's own method, give the speeds and the Debye temperature. Cahill's model gives the conductivity of a glass, and Slack's formula a rough one for the crystal, with no scattering calculated and the anharmonicity guessed from Poisson's ratio. In our test on 51 measured crystals, with r²SCAN's elastic constants, Slack's was typically off by a factor of 2.6, either way. The ground state's own program gives the stresses. Our own scripts fit the elastic constants to them, and apply the published formulas."}, "structure": {"cell": {"a": 4.783}, "sites": [["Cd", "4a", 0, 0, 0], ["O", "4b", 0.5, 0.5, 0.5]], "relaxed_in": "rVV10", "starting_structure": "a measured one from the Crystallography Open Database"}, "values": {"longitudinal_sound_speed_of_a_polycrystal_in_km/s": 4.97, "shear_sound_speed_of_a_polycrystal_in_km/s": 2.44, "Debye_mean_of_the_sound_speeds_in_km/s": 2.74, "highest_sound_speed_in_any_direction_in_km/s": 4.97, "lowest_sound_speed_in_any_direction_in_km/s": 2.42, "acoustic_impedance_of_a_polycrystal_in_MRayl": 38.7, "Debye_temperature_from_the_elastic_constants_in_K": 341, "least_lattice_thermal_conductivity_at_300_K_by_Cahill's_model_in_W/(m_K)": 0.86, "lattice_thermal_conductivity_at_300_K_by_Slack's_formula_in_W/(m_K)": null}, "notes_on_the_results": {"notes": ["Sound, from the elastic constants by VASP's rVV10: in a polycrystal 4.97 km/s lengthwise and 2.44 in shear, from a bulk modulus of 130 GPa, a shear modulus of 46.4 GPa and a density of 7.80 g/cm³. Its acoustic impedance is 38.7 MRayl.", "The three waves' speeds in km/s are 4.95, 2.45 and 2.45 along a. Over all directions they range from 2.42 to 4.97.", "Debye temperature: 341 K, from a mean speed of 2.74 km/s, which is over the single crystal's directions and weights the slowest waves most.", "Cahill's model gives 0.86 W/(m K) at 300 K for the conductivity that its lattice would have as a glass, which is roughly the least that it could have.", "In rVV10 it is a metal, whose electrons carry and scatter heat, so Slack's estimate is left out."]}, "run_times": {"this_calculation": ["The learned potential PET-OMat, finite-difference Hessian to precondition DFT's relaxation, 2 runs (2 atoms): 1 s each on 4 vCPUs (AMD EPYC).", "VASP, rVV10 relaxation in a fixed cell for the elastic constants, 2 runs (2 atoms, 24×24×24 k-mesh, 1 step): 81 to 83 s each on 16 vCPUs.", "Together these used 44 vCPU-minutes."]}}